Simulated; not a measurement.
{"series": "GaN with 8 X on cation sites, in a cell of 48 formula units, as a film at -1% strain", "what_changes": "the element X", "about": "These values are gathered from the members' own records, and the series may have further members that aren't given here. A pair of members is compared in the methods that have both. The methods disagree on it if two put it in opposite orders, each by more than any stated margin, and it's otherwise too close to tell if one is within that margin. Signs are counted likewise. A percentage is null where the mean size is within the margin. Agreement between methods doesn't show that they're right.", "quantities": [{"quantity": "the wurtzite phase's gap, in eV", "methods_and_checks": ["DFT, from structures that the learned potential PET-MAD proposed. Each semilocal functional has its own relaxations, and any other method is a single point on those of r²SCAN+rVV10. A film is a bulk cell, strained from its own composition's stress-free wurtzite phase. The gap counts a defect's level. The nearest checks against measurements follow. The HSE06 gap, against AlScN, AlBN, AlYN and ZnMgO films: 12% off on 13 values (mark 10%); the changes are 39% off; 7 of 8 go the right way. This missed our marks."], "members": [{"member": "Sc", "r²SCAN+rVV10": 2.84, "r²SCAN": 2.84, "PBEsol": 2.38, "LDA": 2.6, "HSE06": 3.7}, {"member": "B", "r²SCAN+rVV10": 2.77, "r²SCAN": 2.71, "PBEsol": 2.35, "LDA": 2.59, "HSE06": 3.66}, {"member": "Y", "r²SCAN+rVV10": 2.36, "r²SCAN": 2.37, "PBEsol": 1.91, "LDA": 2.09, "HSE06": 3.26}, {"member": "Gd", "r²SCAN+rVV10": 2.24, "r²SCAN": 2.25, "PBEsol": 1.79, "LDA": 1.97, "HSE06": 3.12}, {"member": "La", "r²SCAN+rVV10": 1.66, "r²SCAN": 1.67, "PBEsol": 1.24, "LDA": 1.38, "HSE06": 2.54}, {"member": "Lu", "r²SCAN+rVV10": 2.55, "r²SCAN": 2.55, "PBEsol": 2.1, "LDA": 2.32, "HSE06": 3.4}, {"member": "In", "r²SCAN+rVV10": 1.8, "r²SCAN": 1.8, "PBEsol": 1.37, "LDA": 1.56, "HSE06": 2.66}], "agreement": {"margin": 0.03, "all methods": {"on_each_member's_sign": {"agree": 7, "disagree": 0}, "on_each_pair's_order": {"agree": 20, "disagree": 0, "too_close_to_tell": 1}}, "r²SCAN against r²SCAN+rVV10": {"on_each_member's_sign": {"agree": 7, "disagree": 0}, "on_each_pair's_order": {"agree": 21, "disagree": 0}, "mean_difference": -0.00429, "mean_absolute_difference_as_percent_of_the_mean_size": 0.6, "mean_absolute_difference_in_changes_between_members_as_percent_of_their_mean_size": 4.1}, "PBEsol against r²SCAN+rVV10": {"on_each_member's_sign": {"agree": 7, "disagree": 0}, "on_each_pair's_order": {"agree": 20, "disagree": 0, "too_close_to_tell": 1}, "mean_difference": -0.44, "mean_absolute_difference_as_percent_of_the_mean_size": 19.0, "mean_absolute_difference_in_changes_between_members_as_percent_of_their_mean_size": 3.5}, "LDA against r²SCAN+rVV10": {"on_each_member's_sign": {"agree": 7, "disagree": 0}, "on_each_pair's_order": {"agree": 20, "disagree": 0, "too_close_to_tell": 1}, "mean_difference": -0.244, "mean_absolute_difference_as_percent_of_the_mean_size": 10.5, "mean_absolute_difference_in_changes_between_members_as_percent_of_their_mean_size": 7.1}, "HSE06 against r²SCAN+rVV10": {"on_each_member's_sign": {"agree": 7, "disagree": 0}, "on_each_pair's_order": {"agree": 21, "disagree": 0}, "mean_difference": 0.874, "mean_absolute_difference_as_percent_of_the_mean_size": 37.7, "mean_absolute_difference_in_changes_between_members_as_percent_of_their_mean_size": 4.0}}}, {"quantity": "the barrier to uniform reversal by the layered hexagonal structure, in meV per formula unit", "methods_and_checks": ["DFT, from structures that the learned potential PET-MAD proposed. Each semilocal functional has its own relaxations, and any other method is a single point on those of r²SCAN+rVV10. A film is a bulk cell, strained from its own composition's stress-free wurtzite phase. A barrier is its top over the starting state, so it leaves out the larger climb from any lower structure on the way. Barriers have no measured values. The nearest checks against measurements follow, for r²SCAN+rVV10. The steepest slope of a uniform reversal's energy against its polarisation, in stress-free cells, against alloy films' coercive fields: 4.0 times as large on 9 values (mark 50%). This missed our marks. In clamped AlScN it's 6 times. Films switch by nuclei and moving walls. That slope's relative changes, against those of coercive fields: the changes are 39% off; 12 of 14 go the right way. This met our marks."], "members": [{"member": "Sc", "r²SCAN+rVV10": 506.9, "r²SCAN": 498.9, "PBEsol": 480.8, "LDA": 504.1, "HSE06": 507.4}, {"member": "B", "r²SCAN+rVV10": 439.2, "r²SCAN": 414.4, "PBEsol": 431.9, "LDA": 462.3, "HSE06": 419.8}, {"member": "Y", "r²SCAN+rVV10": 491.4, "r²SCAN": 478.3, "PBEsol": 463.8, "LDA": 489.3, "HSE06": 486.0}, {"member": "Gd", "r²SCAN+rVV10": 501.8, "r²SCAN": 487.3, "PBEsol": 473.2, "LDA": 499.6, "HSE06": 496.4}, {"member": "La", "r²SCAN+rVV10": 467.2, "r²SCAN": 448.8, "PBEsol": 442.9, "LDA": 467.1, "HSE06": 458.4}, {"member": "Lu", "r²SCAN+rVV10": 507.4, "r²SCAN": 496.8, "PBEsol": 481.1, "LDA": 507.0, "HSE06": 509.0}, {"member": "In", "r²SCAN+rVV10": 601.8, "r²SCAN": 585.9, "PBEsol": 572.4, "LDA": 603.9, "HSE06": 596.6}], "agreement": {"margin": 2.0, "all methods": {"on_each_member's_sign": {"agree": 7, "disagree": 0}, "on_each_pair's_order": {"agree": 20, "disagree": 1}}, "r²SCAN against r²SCAN+rVV10": {"on_each_member's_sign": {"agree": 7, "disagree": 0}, "on_each_pair's_order": {"agree": 20, "disagree": 0, "too_close_to_tell": 1}, "mean_difference": -15.0, "mean_absolute_difference_as_percent_of_the_mean_size": 3.0, "mean_absolute_difference_in_changes_between_members_as_percent_of_their_mean_size": 11.8}, "PBEsol against r²SCAN+rVV10": {"on_each_member's_sign": {"agree": 7, "disagree": 0}, "on_each_pair's_order": {"agree": 20, "disagree": 0, "too_close_to_tell": 1}, "mean_difference": -24.2, "mean_absolute_difference_as_percent_of_the_mean_size": 4.8, "mean_absolute_difference_in_changes_between_members_as_percent_of_their_mean_size": 13.1}, "LDA against r²SCAN+rVV10": {"on_each_member's_sign": {"agree": 7, "disagree": 0}, "on_each_pair's_order": {"agree": 20, "disagree": 0, "too_close_to_tell": 1}, "mean_difference": 2.51, "mean_absolute_difference_as_percent_of_the_mean_size": 0.9, "mean_absolute_difference_in_changes_between_members_as_percent_of_their_mean_size": 15.1}, "HSE06 against r²SCAN+rVV10": {"on_each_member's_sign": {"agree": 7, "disagree": 0}, "on_each_pair's_order": {"agree": 20, "disagree": 0, "too_close_to_tell": 1}, "mean_difference": -6.01, "mean_absolute_difference_as_percent_of_the_mean_size": 1.3, "mean_absolute_difference_in_changes_between_members_as_percent_of_their_mean_size": 14.0}}}, {"quantity": "the barrier on the lowest free path found, in meV per formula unit", "methods_and_checks": ["DFT, from structures that the learned potential PET-MAD proposed. Each semilocal functional has its own relaxations, and any other method is a single point on those of r²SCAN+rVV10. A film is a bulk cell, strained from its own composition's stress-free wurtzite phase. A barrier is its top over the starting state, so it leaves out the larger climb from any lower structure on the way. On a free path the rows of atoms needn't reverse in step, so its barrier depends on the cell's size. The main method is r²SCAN+rVV10. The other methods have only the saddle that is highest in the main one. Barriers have no measured values. The nearest checks against measurements follow, for r²SCAN+rVV10. The steepest slope of a uniform reversal's energy against its polarisation, in stress-free cells, against alloy films' coercive fields: 4.0 times as large on 9 values (mark 50%). This missed our marks. In clamped AlScN it's 6 times. Films switch by nuclei and moving walls. That slope's relative changes, against those of coercive fields: the changes are 39% off; 12 of 14 go the right way. This met our marks."], "members": [{"member": "Sc", "r²SCAN+rVV10": 109.9, "r²SCAN": 103.6, "PBEsol": 102.3, "LDA": 109.5, "HSE06": 101.0}, {"member": "B", "r²SCAN+rVV10": 114.7, "r²SCAN": 106.9, "PBEsol": 111.3, "LDA": 120.5, "HSE06": 104.6}, {"member": "Y", "r²SCAN+rVV10": 97.1, "r²SCAN": 91.8, "PBEsol": 91.7, "LDA": 97.7, "HSE06": 90.4}, {"member": "Gd", "r²SCAN+rVV10": 97.4, "r²SCAN": 91.9, "PBEsol": 92.0, "LDA": 98.1, "HSE06": 90.3}, {"member": "La", "r²SCAN+rVV10": 78.5, "r²SCAN": 71.7, "PBEsol": 73.5, "LDA": 79.0, "HSE06": 70.0}, {"member": "Lu", "r²SCAN+rVV10": 104.3, "r²SCAN": 98.0, "PBEsol": 97.4, "LDA": 104.5, "HSE06": 94.2}, {"member": "In", "r²SCAN+rVV10": 123.6, "r²SCAN": 116.7, "PBEsol": 115.3, "LDA": 123.8, "HSE06": 114.6}], "agreement": {"margin": 2.0, "all methods": {"on_each_member's_sign": {"agree": 7, "disagree": 0}, "on_each_pair's_order": {"agree": 20, "disagree": 0, "too_close_to_tell": 1}}, "r²SCAN against r²SCAN+rVV10": {"on_each_member's_sign": {"agree": 7, "disagree": 0}, "on_each_pair's_order": {"agree": 20, "disagree": 0, "too_close_to_tell": 1}, "mean_difference": -6.41, "mean_absolute_difference_as_percent_of_the_mean_size": 6.2, "mean_absolute_difference_in_changes_between_members_as_percent_of_their_mean_size": 5.9}, "PBEsol against r²SCAN+rVV10": {"on_each_member's_sign": {"agree": 7, "disagree": 0}, "on_each_pair's_order": {"agree": 20, "disagree": 0, "too_close_to_tell": 1}, "mean_difference": -6.0, "mean_absolute_difference_as_percent_of_the_mean_size": 5.8, "mean_absolute_difference_in_changes_between_members_as_percent_of_their_mean_size": 11.7}, "LDA against r²SCAN+rVV10": {"on_each_member's_sign": {"agree": 7, "disagree": 0}, "on_each_pair's_order": {"agree": 20, "disagree": 0, "too_close_to_tell": 1}, "mean_difference": 1.09, "mean_absolute_difference_as_percent_of_the_mean_size": 1.2, "mean_absolute_difference_in_changes_between_members_as_percent_of_their_mean_size": 10.9}, "HSE06 against r²SCAN+rVV10": {"on_each_member's_sign": {"agree": 7, "disagree": 0}, "on_each_pair's_order": {"agree": 20, "disagree": 0, "too_close_to_tell": 1}, "mean_difference": -8.63, "mean_absolute_difference_as_percent_of_the_mean_size": 8.3, "mean_absolute_difference_in_changes_between_members_as_percent_of_their_mean_size": 9.1}}}, {"quantity": "the polarisation that reverses by the layered hexagonal structure, in μC/cm²", "methods_and_checks": ["DFT, from structures that the learned potential PET-MAD proposed. Each semilocal functional has its own relaxations, and any other method is a single point on those of r²SCAN+rVV10. A film is a bulk cell, strained from its own composition's stress-free wurtzite phase. The nearest checks against measurements follow, for r²SCAN+rVV10. The polarisation, against the remanent one of AlScN, AlBN, AlYN, AlGdN, GaScN and ZnMgO films: 7% off on 15 values (mark 10%); the changes are 37% off; 6 of 6 go the right way. This met our marks."], "members": [{"member": "Sc", "r²SCAN+rVV10": 130.6, "r²SCAN": 130.0, "PBEsol": 130.5, "LDA": 133.1}, {"member": "B", "r²SCAN+rVV10": 145.7, "r²SCAN": 144.4, "PBEsol": 145.9, "LDA": 148.9}, {"member": "Y", "r²SCAN+rVV10": 125.5, "r²SCAN": 124.8, "PBEsol": 125.2, "LDA": 127.7}, {"member": "Gd", "r²SCAN+rVV10": 125.4, "r²SCAN": 124.8, "PBEsol": 125.2, "LDA": 127.7}, {"member": "La", "r²SCAN+rVV10": 124.6, "r²SCAN": 123.7, "PBEsol": 124.1, "LDA": 126.7}, {"member": "Lu", "r²SCAN+rVV10": 127.7, "r²SCAN": 127.1, "PBEsol": 127.6, "LDA": 130.3}, {"member": "In", "r²SCAN+rVV10": 133.0, "r²SCAN": 132.2, "PBEsol": 132.7, "LDA": 135.5}], "agreement": {"margin": 0.3, "all methods": {"on_each_member's_sign": {"agree": 7, "disagree": 0}, "on_each_pair's_order": {"agree": 20, "disagree": 0, "too_close_to_tell": 1}}, "r²SCAN against r²SCAN+rVV10": {"on_each_member's_sign": {"agree": 7, "disagree": 0}, "on_each_pair's_order": {"agree": 20, "disagree": 0, "too_close_to_tell": 1}, "mean_difference": -0.786, "mean_absolute_difference_as_percent_of_the_mean_size": 0.6, "mean_absolute_difference_in_changes_between_members_as_percent_of_their_mean_size": 3.5}, "PBEsol against r²SCAN+rVV10": {"on_each_member's_sign": {"agree": 7, "disagree": 0}, "on_each_pair's_order": {"agree": 20, "disagree": 0, "too_close_to_tell": 1}, "mean_difference": -0.186, "mean_absolute_difference_as_percent_of_the_mean_size": 0.2, "mean_absolute_difference_in_changes_between_members_as_percent_of_their_mean_size": 3.2}, "LDA against r²SCAN+rVV10": {"on_each_member's_sign": {"agree": 7, "disagree": 0}, "on_each_pair's_order": {"agree": 20, "disagree": 0, "too_close_to_tell": 1}, "mean_difference": 2.49, "mean_absolute_difference_as_percent_of_the_mean_size": 1.9, "mean_absolute_difference_in_changes_between_members_as_percent_of_their_mean_size": 5.1}}}]}